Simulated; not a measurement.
{"molecule": "ScCp2H", "what": "The cross section and rate for the ionisation of bis(cyclopentadienyl)hydridoscandium by electrons, with its polarisability, in the gas", "formula": "C10H11Sc", "ligands": {"Cp": "cyclopentadienyl"}, "about": "Each species is calculated as one molecule in vacuum, in its lowest form found. Molecules are chosen to fill series, and some have never been made.", "series": ["The ions of MCp2H, in the gas", "The ions of ScHX2, in the gas", "The ions of ScCp2X, in the gas", "The ions of ScCp₃₋ₙHₙ, in the gas"], "method": {"structure": "The lowest form found of the neutral, a singlet, from starts that the learned potential OrbMol-v2 proposed. It was relaxed in ωB97X-D3(BJ), in PySCF.", "cross_section": "The binary-encounter-Bethe (BEB) model of Kim and Rudd (Phys. Rev. A 50, 3954), a formula with no fitted constant, on the binding and kinetic energies of Hartree–Fock orbitals from PySCF 2.15.1. Those are in def2-TZVP. The level with the largest share (65%) of the orbital that ωB97X-D3(BJ)'s ion lacks is moved to ωB97M-V's vertical ionisation energy, as is any that lies above that, and the others keep Hartree–Fock's energies, which are often too deep. The rates depend strongly on those levels, so they're rougher than the peak. It's the total over all the ions that a collision gives, but leaves out excitation followed by autoionisation. Orbitals of like energies are listed together. Atoms beyond Ne have that basis uncontracted, and SBKJC core potentials, after Huo and Kim (Chem. Phys. Lett. 319, 576). Ionisation from those cores is left out.", "on_G₀W₀'s_levels": "The same sum, on ωB97X-D3(BJ)'s orbitals in that basis, with their binding energies from PySCF's G₀W₀ (density-fitted, by analytic continuation), and with no level moved. Each estimates a band of the photoelectron spectrum, without spin–orbit coupling, though beyond about 20 eV a real band often breaks up into satellites. Levels that DFT puts deeper than 40 eV only keep DFT's energies, and are marked so. A level's make-up is Löwdin's, in the free atoms' orbitals.", "dipole_and_polarisability": "ωB97M-V without its VV10 term, in PySCF, with all electrons in x2c-TZVPPall and diffuse functions. The polarisability is the electronic part alone, from the dipole in small static fields."}, "checks_against_measurements": ["On 1 measured peak cross section of a transition metal's compound, BEB on Hartree–Fock's levels is off by 0.30 Å² (2.0%), but that is too few to judge. BEB on G₀W₀'s levels is off by 9.7%.", "The rates, and the cross sections away from the peak, aren't checked.", "On 23 measured first photoelectron bands of transition metals' compounds (mostly closed shells), G₀W₀ is off by a mean of 0.25 eV (2.6%) and at most 0.7 eV, which passes the limit of 5% that was set beforehand. Their deeper levels aren't checked.", "On 16 measured polarisabilities (of hydrides, halides, three metallocenes and OsO4), ωB97M-V is off by a mean of 0.31 Å³ (3.6%), which passes the limit of 6% that was set beforehand, as do its trends. It had no case like this one, so this counts as unchecked."], "vertical_ionisation_energy_eV": {"ωB97M-V": 8.59, "PBE0-D3(BJ)": 8.32, "r²SCAN-D4": 8.24, "B2GP-PLYP-D3(BJ)": 8.38}, "Hartree–Fock_orbitals_[binding_eV,kinetic_eV,electrons]": [[8.7, 31.4, 2], [9.1, 28.3, 4, "moved to the ionisation energy"], [9.3, 31.4, 2], [9.7, 21.0, 2], [14.1, 27.5, 2], [14.4, 36.6, 8], [15.1, 34.2, 6], [15.2, 30.7, 2], [15.3, 27.2, 2], [19.3, 25.9, 4], [20.2, 35.6, 8], [26.3, 41.3, 8], [31.9, 38.9, 4], [43.5, 56.5, 6], [71.1, 32.4, 2], [305.7, 435.9, 20]], "BEB_cross_section_Å²": {"10 eV": 0.978, "12 eV": 2.86, "15 eV": 5.41, "20 eV": 10.6, "30 eV": 18.2, "50 eV": 24.4, "70 eV": 25.6, "100 eV": 24.7, "200 eV": 19.5, "500 eV": 11.4, "1000 eV": 6.89}, "its_peak": {"eV": 72, "Å²": 25.6}, "BEB_rate_coefficient_for_Maxwellian_electrons_m³_per_s": {"kT = 2 eV": {"value": 1.3e-15, "with_the_methods'_highest_and_lowest_ionisation_energies": [1.3e-15, 1.5e-15]}, "kT = 3 eV": {"value": 8.2e-15, "with_the_methods'_highest_and_lowest_ionisation_energies": [8.2e-15, 8.9e-15]}, "kT = 5 eV": {"value": 4.3e-14, "with_the_methods'_highest_and_lowest_ionisation_energies": [4.3e-14, 4.5e-14]}, "kT = 10 eV": {"value": 1.9e-13, "with_the_methods'_highest_and_lowest_ionisation_energies": [1.9e-13, 2e-13]}}, "on_G₀W₀'s_levels": {"G₀W₀_levels_[binding_eV,kinetic_eV,electrons,make-up]": [[8.6, 25.9, 2, "54% H 1s, 28% Sc 3d"], [8.6, 34.2, 2, "87% C 2p"], [9.0, 30.6, 2, "96% C 2p"], [9.1, 34.5, 2, "83% C 2p"], [9.2, 28.7, 2, "87% C 2p"], [12.8, 29.7, 2, "91% C 2p"], [13.2, 37.1, 8, "78% C 2p"], [13.6, 25.0, 2, "88% C 2p"], [13.8, 35.0, 8, "70% C 2p, 26% H 1s"], [17.5, 26.4, 4, "56% C 2p, 30% H 1s"], [18.0, 36.4, 8, "49% C 2p, 25% C 2s"], [22.5, 42.1, 8, "55% C 2s, 29% C 2p"], [26.9, 39.7, 4, "62% C 2s, 23% C 2p"], [37.6, 55.8, 6, "97% Sc 3p"], [61.0, 32.1, 2, "96% Sc 3s", "DFT's"], [279.8, 435.4, 20, "99% C 1s", "DFT's"]], "BEB_cross_section_Å²": {"10 eV": 1.01, "12 eV": 2.84, "15 eV": 6.15, "20 eV": 12.2, "30 eV": 20.8, "50 eV": 27.4, "70 eV": 28.5, "100 eV": 27.5, "200 eV": 21.5, "500 eV": 12.5, "1000 eV": 7.57}, "its_peak": {"eV": 70, "Å²": 28.5}, "BEB_rate_coefficient_for_Maxwellian_electrons_m³_per_s": {"kT = 2 eV": 1.4e-15, "kT = 3 eV": 8.9e-15, "kT = 5 eV": 4.8e-14, "kT = 10 eV": 2.2e-13}, "agreement": "Its first level, at 8.59 eV, is within 1% of ωB97M-V's vertical ionisation energy. Its peak is 12% above that on Hartree–Fock's levels, and its rate at kT = 3 eV is 8% above theirs."}, "in_ωB97M-V": {"dipole_moment_D": 2.0, "mean_polarisability_Å³": 20.3}, "atoms_in_ωB97X-D3(BJ)_Å": "Sc 0.000 0.000 0.000; C -1.636 1.709 0.631; C -2.089 0.484 1.180; C -2.415 -0.388 0.110; C -2.161 0.297 -1.104; C -1.676 1.591 -0.782; H -1.298 2.576 1.196; H -2.159 0.252 2.244; H -2.793 -1.407 0.203; H -2.307 -0.104 -2.108; H -1.385 2.363 -1.497; C 1.030 -2.211 0.043; C 0.207 -2.167 -1.111; C 0.749 -1.203 -1.997; C 1.907 -0.653 -1.389; C 2.085 -1.278 -0.130; H 0.880 -2.853 0.913; H -0.688 -2.765 -1.287; H 0.345 -0.931 -2.973; H 2.545 0.127 -1.807; H 2.878 -1.063 0.584; H 1.019 0.973 1.160", "run_times": ["ωB97X-D3(BJ) relaxations of a neutral species, with its vibrations, and its single points in four functionals and with spin–orbit coupling, and its ions at that structure, its Hartree–Fock orbitals and its dipole in small fields, in PySCF (22 atoms): 973 s on 16 vCPUs (Intel Xeon).", "ωB97X-D3(BJ) single points of a neutral and its cation, with the neutral's Hartree–Fock orbitals and G0W0 levels, in PySCF (22 atoms): 350 s on 16 vCPUs (AMD EPYC)."]}